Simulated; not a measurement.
{"what": "Modifying a surface, as before an etch: added O, on bare Cu(100)", "coverage": "8 O atoms in the cell, which is 7.9 per nm², or 1/2 for each (1×1) cell of the unreconstructed face", "series": "The coverage changes, through 1, 4, 8, 12, 16 and 24 in the cell.", "method": "Plane-wave PAW DFT in our DFT code, with a smooth cutoff centred on 570 eV, a Γ-centred 3×3 mesh, a dipole correction, and Gaussian smearing of 0.2 eV, extrapolated to zero. Slabs and gases were relaxed in r²SCAN+rVV10. RPBE and rev-vdW-DF2 are single points on the r²SCAN+rVV10 structures and lattice, and of those only rev-vdW-DF2 has dispersion. The cell keeps the untreated lattice, so a modified layer can be strained. Energies have no zero-point, thermal or spin–orbit terms, and none is a barrier. Each slab's energy had a search for lower electronic states, spin-polarised ones included. Each gas is the lowest of a few shapes, in each functional's own lowest spin, which needn't be the measured ground state.", "starting_surface": "Cu₈₀, over 101.4 Å². The slab was cut from the bulk crystal, with 5 atomic layers. The lowest 2 are held at the bulk's places.", "search": "Basin hopping with short anneals, on the learned potentials PET-MAD-XS and PET-MAD-S (1.6), which have no spin, tried 14,355 structures, with the added atoms on the surface, in its bonds and beneath it. The lowest structures on like materials and with other added elements were also tried here, first on a learned potential. The surface's own atoms could move, but none was added or lost. A structure didn't count if a molecule had come off, if two like added atoms had bonded, if one lay among the held atoms, or if it stood over 6 Å above the starting top. DFT calculated 16 of them and relaxed 2, with PET-MAD-S choosing the optimiser's steps. DFT ranked them without spin, apart from the few that had a search for lower states, and then tried 10 of the others again with spin. The lowest in this cell needn't be the real surface's form, nor one that it can reach.", "known_errors": "This kind's check against measurements passed for structures, and missed for energies and levels. In r²SCAN+rVV10, 25 bond lengths of adatoms on metals, Si and Ge were off by a mean 1.3% (0.03 Å), and the commonest site was right in all 30 layers, though for I on Ni(100) the lowest structure was a rebuilt one, and not the measured overlayer. It overbound H, O, Cl and I on metals by a mean 12% of the bond to the free atom (0.41 eV in 14 cases, against a mark of 8%), and by 28% in the four with a halogen. On those 14, rev-vdW-DF2 erred by 12% and RPBE by 5%. They take the lowest calculated coverage, which can be below the measured one. In r²SCAN+rVV10, eight changes of a work function, ionisation energy or electron affinity were off by a mean 38% (0.51 eV, against a mark of 25%), and 11 of 12 measured signs were right. The largest error was 87% (2.6 eV), for O on diamond, where the search found a rebuilt layer that the real surface needn't have. Against nine measured enthalpies of reactions among main-group gases, the bare electronic energies were off by a mean 2% (0.16 eV) in r²SCAN+rVV10, 8% in RPBE, 5% in rev-vdW-DF2 and 2% in HSE06. Against four of tungsten's fluorides, which also lack spin–orbit coupling, r²SCAN+rVV10 overbound by a mean 7% (0.9 eV). Removal energies haven't been checked against measurements, and aren't etch rates. They can jump by several eV between coverages, with how well the hole heals. Of about 1,600 whose remaining atoms another calculation also reached, a fifth were over 10% lower with the rest in its lowest known form. RPBE's removal energies can be far below the others'. In one test each on Si, TiN and HfO₂, relaxing the slabs in RPBE at its own volume raised them by 1, 5 and 19% (up to 0.65 eV), which closed under a fifth of that difference. A second search, twice as hard and from another seed, ended over 0.05 eV a cell above or below the first in 3 of 78 plain overlayers, and in 33 of 76 rebuilt layers. Those 33 differed by a median 3% of the mean reaction energy (0.04 eV), and four by over 10%. On the same structures and one k-point, VASP differed from our DFT code by a mean 0.7% in both 173 reaction energies (0.01 eV) and 100 removal energies (0.03 eV).", "lowest_structure_in_r²SCAN+rVV10": "The added atoms lie on the surface, and break none of its back bonds.", "reaction_energies_eV (negative is downhill)": [{"reaction": "1/2 O₂(g) → O(surface)", "mean_from_the_starting_surface": {"r²SCAN+rVV10": -2.07, "RPBE": -1.3, "rev-vdW-DF2": -1.81}, "methods_on_its_sign": "they agree", "mean_from_4_to_8_in_the_cell": {"r²SCAN+rVV10": -1.81, "RPBE": -1.03, "rev-vdW-DF2": -1.57}}, {"reaction": "O(g) → O(surface)", "mean_from_the_starting_surface": {"r²SCAN+rVV10": -4.9, "RPBE": -4.2, "rev-vdW-DF2": -4.89}, "methods_on_its_sign": "they agree"}, {"reaction": "H₂O(g) → O(surface) + H₂(g)", "mean_from_the_starting_surface": {"r²SCAN+rVV10": 0.41, "RPBE": 1.06, "rev-vdW-DF2": 0.61}, "methods_on_its_sign": "they agree"}], "taking_off_an_atom": {"about": "The energy to take one atom of the surface into the gas, alone or with ligands from within 5 Å. PET-MAD-S ranked up to 12 unlike atoms that have enough within that reach, mostly with only their own and the nearest others, and DFT relaxed what the easiest of those left behind. That had no further search, so each value is an upper bound on its reaction's energy in this cell. A lone atom was taken from a modified site. Bonds and moves are net changes, since a like atom can drop into the hole. Only these products were tried.", "from_this_surface": [{"leaves_as": "Cu(g)", "its_unpaired_electrons_in_r²SCAN+rVV10": 1, "energy_eV": {"r²SCAN+rVV10": 4.15, "RPBE": 2.74, "rev-vdW-DF2": 3.46}, "methods_on_the_sign": "they agree", "bonds_cut": {"Cu–Cu": 8, "Cu–O": 2}, "net_bonds_gained_by_the_rest": {"Cu–O": 2}, "atoms_tried": 1, "largest_move_of_the_rest_Å": 0.51}, {"leaves_as": "CuO(g)", "its_unpaired_electrons_in_r²SCAN+rVV10": 1, "energy_eV": {"r²SCAN+rVV10": 5.75, "RPBE": 3.76, "rev-vdW-DF2": 4.94}, "methods_on_the_sign": "they agree", "bonds_cut": {"Cu–Cu": 8, "Cu–O": 4}, "net_bonds_gained_by_the_rest": {"Cu–O": 1}, "its_ligands": "It had 1 of its 1 ligand already.", "atoms_tried": 1, "largest_move_of_the_rest_Å": 0.47}], "from_the_starting_surface": [{"leaves_as": "Cu(g)", "its_unpaired_electrons_in_r²SCAN+rVV10": 1, "energy_eV": {"r²SCAN+rVV10": 4.73, "RPBE": 3.5, "rev-vdW-DF2": 4.13}, "methods_on_the_sign": "they agree", "bonds_cut": {"Cu–Cu": 8}, "atoms_tried": 1, "largest_move_of_the_rest_Å": 0.03}]}, "the_modified_layer": {"about": "All in r²SCAN+rVV10, as means over each group. For the surface's own atoms, two numbers are the values before and after the modification. Bonds are judged by distance. A back bond joins two of the starting surface's atoms, other than H and terminal groups, and counts as broken once it's 25% longer or another atom has gone into it. ICOHP (more negative for a stronger covalent bond, and not a bond energy) and the bond order ICOBI come from our DFT code's own, still provisional projection, and compare only between bonds of the same elements. Bader's charges are left out where their basins are in doubt. Löwdin's depend on the projection, and show only trends.", "added_atoms": [{"atoms": "8 O, bonded to 4 Cu", "height_over_those_Å": 0.71, "Bader_charge_e": -1.05, "Löwdin_charge_e": -1.0, "O–Cu": {"length_Å": 1.916, "ICOHP_eV": -2.16, "ICOBI": 0.27}}], "lowest_and_highest_added_atom_over_the_starting_top_Å": [0.84, 0.84], "mean_distance_to_the_nearest_like_added_atom_Å": {"O": 3.56}, "the_surface's_atoms": [{"atoms": "16 Cu, bonded to 2 O of the added atoms", "rise_Å": 0.13, "Bader_charge_e": [-0.02, 0.5], "change_of_Löwdin_charge_e": 0.48, "back_bonds_an_atom": {"before": 8.0, "kept": 8.0}, "kept_back_bonds": {"to": "Cu", "length_Å": [2.499, 2.553], "ICOHP_eV": [-0.91, -0.62], "ICOBI": [0.129, 0.085]}}], "broken_back_bonds_in_the_cell": 0}, "levels_eV": {"work_function_before_and_after": {"r²SCAN+rVV10": [4.59, 5.37], "RPBE": [4.34, 5.02], "rev-vdW-DF2": [4.76, 5.48]}, "its_change": {"r²SCAN+rVV10": 0.77, "RPBE": 0.68, "rev-vdW-DF2": 0.72}}, "other_structures": {"others_that_r²SCAN+rVV10_relaxed_to_within_0.01_to_0.2_eV_a_cell": 0, "some_with_other_sites_or_bonds (which needn't be the next lowest)": [{"r²SCAN+rVV10_energy_above_this_one_eV_a_cell": 0.78, "added_atoms": "7 O bonded to 4 Cu; 1 O bonded to 5 Cu, with at least one of those over 0.6 Å above it. Broken bonds of the surface's own: 4."}]}, "structure": {"about": "Relaxed in r²SCAN+rVV10, in Cartesian Å, and without its 32 deepest atoms.", "cell": [[10.07, 0.0, 0.0], [0.0, 10.07, 0.0], [0.0, 0.0, 27.0]], "added": ["O 5.03 0.00 9.93", "O 7.55 7.55 9.93", "O 2.52 2.51 9.93", "O 10.07 5.04 9.93", "O 5.04 5.03 9.93", "O 2.52 7.55 9.93", "O 7.55 2.52 9.93", "O 0.00 10.07 9.93"], "others": ["Cu 1.26 3.78 9.24", "Cu 6.29 8.81 9.24", "Cu 8.81 1.26 9.23", "Cu 8.81 8.81 9.23", "Cu 3.78 3.78 9.22", "Cu 3.78 6.29 9.22", "Cu 6.29 3.78 9.22", "Cu 3.78 8.81 9.22", "Cu 8.81 3.78 9.22", "Cu 1.26 8.81 9.22", "Cu 1.26 6.29 9.21", "Cu 6.29 1.26 9.21", "Cu 6.29 6.29 9.21", "Cu 1.26 1.26 9.21", "Cu 3.78 1.26 9.20", "Cu 8.81 6.29 9.20", "Cu 7.55 10.07 7.36", "Cu 2.52 5.03 7.36", "Cu 0.00 2.52 7.36", "Cu 5.04 7.55 7.36", "Cu 5.04 2.52 7.36", "Cu 0.00 7.55 7.36", "Cu 7.55 5.03 7.36", "Cu 2.52 10.07 7.36", "Cu 7.55 2.52 7.32", "Cu 10.07 0.00 7.32", "Cu 2.52 2.52 7.32", "Cu 5.03 5.04 7.32", "Cu 7.55 7.55 7.32", "Cu 0.00 5.03 7.32", "Cu 5.04 10.07 7.32", "Cu 2.52 7.55 7.32", "Cu 6.29 1.26 5.57", "Cu 1.26 1.26 5.57", "Cu 3.78 6.29 5.57", "Cu 1.26 6.29 5.57", "Cu 6.29 6.29 5.57", "Cu 8.81 1.26 5.57", "Cu 3.78 3.78 5.57", "Cu 8.81 3.78 5.57", "Cu 8.81 6.29 5.57", "Cu 8.81 8.81 5.57", "Cu 3.78 1.26 5.57", "Cu 3.78 8.81 5.57", "Cu 6.29 8.81 5.57", "Cu 1.26 3.78 5.57", "Cu 1.26 8.81 5.57", "Cu 6.29 3.78 5.57"]}, "run_times": ["r²SCAN+rVV10 relaxation of the starting surface in our DFT code, with other functionals' single points (80 atoms): 1,246 s on 16 vCPUs (AMD EPYC).", "r²SCAN+rVV10 relaxations of a gas in our DFT code, with other functionals' single points, 6 runs (1 to 3 atoms): 29 to 800 s each on 8 vCPUs (AMD EPYC).", "relaxations with the treatment undone, on the learned potential PET-MAD-S (1.6): 59 s on 32 vCPUs (Intel Xeon).", "r²SCAN+rVV10 relaxations of the surfaces that products leave behind, in our DFT code, with other functionals' single points, 2 runs (79 to 86 atoms): 640 to 2,637 s each on 32 vCPUs (AMD EPYC, Intel Xeon).", "basin hopping on the learned potentials PET-MAD-XS and PET-MAD-S (1.6), 2 runs (88 atoms): 1,153 to 1,353 s each on 16 vCPUs (AMD EPYC, Intel Xeon).", "r²SCAN+rVV10 relaxations of a coverage's candidates in our DFT code, with other functionals' single points, 2 runs (88 atoms): 2,097 to 2,535 s each on 32 vCPUs (AMD EPYC, Intel Xeon).", "relaxations with a learned potential, and not DFT, 2 runs (88 atoms): 2 s each on one shared H100."]}